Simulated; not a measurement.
{"material": "amorphous SiO₂/largely crystalline HfO₂ with an oxide layer of 50% Ag and 50% Tl", "family": "dipole layers between amorphous silica and largely crystalline hafnia", "design": {"dopant": "Ag", "codopant": "Tl", "share": 50}, "added_cations_1e14_per_cm2": {"Ag": 3.63, "Tl": 3.63}, "method": "Learned potentials made this structure. NEP89 quenched the two films, and PET-MAD relaxed them, and then, with every mass set to 25 u, melted the middle of the stack at 5000 K, held it at 3200 K for 4.5 ps, cooled it to 1400 K in 9 ps and then to 100 K, and relaxed it. r²SCAN at 500 eV (PAW, Γ point, dipole correction) then relaxed it for up to 12 steps, towards 0.12 eV/Å. Atoms tagged 0 stayed where the potentials put them, and those tagged 2 moved as one body. The undoped stacks' and crystalline oxides' values were calculated beforehand in the DFT code, with the same PAW files. A threshold shift is the vacuum step of a blank, which is the same stack with a layer of HfO₂, less this stack's.", "check_against_measurements": "This method missed its check: for six elements, differences between mean shifts were 0.32 V off, where 0.25 was allowed and predicting no change gives 0.44. That supports a large change's direction, and not its size. The other quantities are unchecked. No measured shift was compared for Ag. No measured shift was compared for Tl.", "limits": "There is no silicon channel, gate metal or fixed charge, and the layer was put at the interface by hand. The potentials have no explicit long-range electrostatics. PET-MAD's energies favour large dipoles more than r²SCAN's do, so it probably exaggerates differences between layers. The slab's free faces can set its gap. The melt's height is fixed by an assumed volume for each oxide, which the added thickness mostly repeats.", "note": "This is one small glass. Its step scatters from glass to glass by 0.6 to 1.2 V, depending on the layer, so only the mean of many is a prediction. A state's shares are as the DFT code divides it among the atoms, and another division would give other shares.", "zero_of_the_shifts": "The blank only adds HfO₂ to HfO₂, which should shift nothing, yet its vacuum step lies 0.26 ± 0.05 V from that of the stack with no layer, for an unknown cause. So the zero of these shifts is unsure by about that much, and those from the blank were mostly more negative than the measured ones.", "threshold_shift_of_all_cells_V": {"mean": -0.949, "standard_error": 0.081, "cells": 123, "mean_from_the_stack_with_no_layer": -0.672}, "r2SCAN": {"vacuum_step_hafnia_less_silica_eV": -0.825, "slab_gap_eV": 2.939, "highest_filled_state_shares": {"O": 0.36, "Si": 0.01, "Hf": 0.0, "Ag": 0.6, "Tl": 0.02}, "lowest_empty_state_shares": {"O": 0.38, "Si": 0.0, "Hf": 0.13, "Ag": 0.12, "Tl": 0.36}, "threshold_shift_V": -1.561, "largest_force_left_eV_per_angstrom": 0.06, "dopants": {"Ag": {"effective_coordination_number": 2.99, "oxygen_bond_angstrom": 2.22, "share_of_its_oxygens_on_Si": 0.42, "share_of_its_oxygens_on_Hf": 0.67}, "Tl": {"effective_coordination_number": 4.16, "oxygen_bond_angstrom": 2.792, "share_of_its_oxygens_on_Si": 0.59, "share_of_its_oxygens_on_Hf": 0.59}}, "Si_O_Si_bridges": 44, "oxygens_on_one_Si": 8, "O_O_bonds": 0}, "structure_from_the_learned_potentials": {"cell_angstrom": [10.5, 10.5, 29.0], "elements": "O Si Si Si O O O Si O O O Si Si O Si O Si Si Si O Si O O Si O O O Si Si O O O O O Si O O Si O O Si O O O O Si O O Si O O O O Si O Si O O O Si Si O O Si O O O O O O O O Hf O O Hf O O O O Hf O O Hf Hf O Hf O O O Hf O Hf O O O O O Hf O Hf O O O Hf O O Hf O O Hf Hf O O Hf O O O O Hf Hf O O O O Hf O Hf O O Hf O O O Hf O O O Hf O Hf O O Hf O Ag Tl Tl Tl O Tl Ag Ag O O Ag", "tags": "111000111110010001101110010110011100010110000011001010110000011100100001212122111212211222111112212121112212111121222211221111222212112222221121111111111111", "positions_angstrom": [[4.753, 2.839, 12.273], [4.893, 4.255, 13.095], [6.684, 6.998, 9.171], [1.159, 3.825, 6.019], [6.919, 7.622, 6.035], [6.469, 1.469, 6.256], [9.966, 4.36, 10.003], [8.341, 4.447, 10.36], [9.606, 9.922, 12.479], [7.811, 0.815, 11.196], [4.243, 9.741, 11.426], [8.874, 3.632, 6.345], [10.361, 4.846, 8.52], [5.704, 9.04, 16.176], [3.841, 4.795, 5.823], [1.033, 4.197, 7.606], [7.846, 0.888, 6.934], [7.265, 1.509, 9.858], [3.328, 10.298, 10.221], [4.77, 3.497, 5.424], [7.658, 5.277, 13.231], [10.193, 0.867, 10.288], [5.369, 10.363, 13.844], [8.081, 8.376, 6.919], [1.217, 0.791, 8.256], [8.382, 4.582, 11.959], [1.856, 8.238, 7.437], [5.976, 10.446, 15.377], [0.622, 10.386, 9.454], [8.982, 2.022, 6.638], [10.392, 9.069, 8.888], [6.414, 4.352, 13.695], [5.836, 7.489, 10.471], [7.076, 6.71, 12.64], [2.26, 1.358, 7.153], [3.602, 4.779, 7.422], [3.718, 9.927, 8.646], [9.366, 0.795, 11.706], [2.317, 4.683, 5.231], [7.72, 3.07, 9.84], [4.475, 2.374, 10.766], [7.567, 8.204, 8.478], [1.594, 2.268, 6.004], [10.159, 4.002, 5.393], [4.715, 6.122, 5.501], [6.066, 3.047, 6.307], [4.833, 5.495, 11.999], [5.655, 1.54, 10.034], [0.318, 7.854, 7.912], [0.245, 6.421, 8.686], [1.807, 9.771, 10.394], [8.157, 9.908, 6.378], [3.802, 4.359, 14.237], [4.162, 3.597, 8.365], [9.807, 2.123, 12.512], [5.598, 6.918, 11.968], [7.372, 3.883, 5.783], [3.384, 2.216, 7.966], [7.768, 0.681, 8.519], [3.17, 9.232, 7.27], [5.41, 7.195, 6.511], [4.124, 3.758, 9.95], [7.602, 5.745, 9.698], [4.281, 9.44, 13.048], [5.585, 6.609, 8.026], [2.811, 0.039, 6.377], [3.202, 1.396, 10.586], [9.612, 7.793, 6.791], [8.996, 4.578, 7.667], [4.389, 8.449, 6.579], [5.712, 3.369, 7.879], [4.854, 7.899, 13.002], [4.268, 10.472, 23.341], [2.371, 8.695, 20.03], [5.74, 10.473, 21.956], [3.198, 0.032, 19.634], [2.975, 8.73, 23.713], [8.26, 6.972, 21.761], [5.353, 1.191, 16.25], [7.147, 8.94, 20.028], [0.606, 1.366, 18.275], [8.263, 3.472, 21.763], [8.133, 8.25, 17.568], [4.268, 3.473, 23.343], [6.852, 5.226, 22.247], [6.792, 6.048, 16.944], [0.75, 5.154, 18.237], [5.735, 6.974, 21.953], [0.169, 1.722, 23.764], [0.168, 8.724, 23.766], [5.746, 1.7, 18.225], [9.563, 1.915, 19.507], [8.303, 3.495, 19.687], [7.04, 1.675, 20.104], [1.787, 5.205, 20.101], [3.014, 10.474, 21.755], [5.416, 8.722, 23.769], [2.226, 0.276, 17.919], [9.52, 3.472, 23.344], [7.588, 0.103, 15.204], [1.601, 5.227, 22.242], [1.813, 1.661, 20.1], [1.562, 3.318, 18.05], [2.158, 6.562, 17.936], [1.605, 1.725, 22.24], [0.484, 6.976, 21.951], [6.964, 5.085, 20.066], [6.855, 1.723, 22.249], [9.63, 4.906, 19.332], [9.954, 10.076, 18.542], [6.179, 8.66, 18.129], [8.58, 6.722, 16.145], [5.74, 3.474, 21.956], [10.133, 5.814, 16.776], [1.604, 8.725, 22.239], [0.489, 10.474, 21.95], [0.166, 5.224, 23.766], [5.413, 5.224, 23.769], [9.482, 8.438, 15.446], [3.141, 3.411, 19.557], [9.518, 6.974, 23.343], [8.266, 10.467, 21.763], [4.513, 3.48, 17.876], [4.929, 10.144, 18.693], [7.063, 3.337, 18.093], [8.372, 0.095, 19.69], [3.012, 3.475, 21.759], [9.522, 10.471, 23.342], [8.226, 5.226, 23.717], [8.229, 1.725, 23.718], [8.917, 9.981, 16.593], [2.972, 5.229, 23.713], [4.348, 1.813, 19.748], [4.943, 7.162, 18.616], [6.853, 8.723, 22.246], [3.008, 6.983, 21.757], [0.487, 3.476, 21.951], [2.976, 1.726, 23.712], [4.265, 6.975, 23.342], [5.416, 1.723, 23.769], [3.169, 6.825, 19.62], [7.367, 0.242, 17.915], [8.226, 8.723, 23.719], [5.822, 5.051, 18.408], [8.612, 5.665, 14.421], [10.042, 1.702, 14.519], [1.791, 8.786, 16.269], [4.172, 6.461, 15.544], [3.11, 2.261, 15.451], [2.929, 9.497, 13.869], [1.008, 3.747, 12.227], [1.014, 9.712, 13.208], [8.104, 8.638, 13.457], [10.222, 1.094, 16.478], [4.275, 5.071, 19.822], [8.699, 7.028, 19.504]]}, "structure_after_r2SCAN": {"cell_angstrom": [10.5, 10.5, 29.0], "elements": "O Si Si Si O O O Si O O O Si Si O Si O Si Si Si O Si O O Si O O O Si Si O O O O O Si O O Si O O Si O O O O Si O O Si O O O O Si O Si O O O Si Si O O Si O O O O O O O O Hf O O Hf O O O O Hf O O Hf Hf O Hf O O O Hf O Hf O O O O O Hf O Hf O O O Hf O O Hf O O Hf Hf O O Hf O O O O Hf Hf O O O O Hf O Hf O O Hf O O O Hf O O O Hf O Hf O O Hf O Ag Tl Tl Tl O Tl Ag Ag O O Ag", "tags": "111000111110010001101110010110011100010110000011001010110000011100100001212122111212211222111112212121112212111121222211221111222212112222221121111111111111", "positions_angstrom": [[4.848, 2.691, 12.248], [4.884, 4.097, 13.077], [6.695, 6.982, 9.166], [1.159, 3.825, 6.019], [6.919, 7.622, 6.035], [6.469, 1.469, 6.256], [9.96, 4.366, 10.005], [8.33, 4.414, 10.301], [9.717, 9.834, 12.408], [7.855, 0.794, 11.201], [4.33, 9.704, 11.397], [8.874, 3.632, 6.345], [10.361, 4.846, 8.52], [6.125, 8.483, 16.092], [3.841, 4.795, 5.823], [1.033, 4.197, 7.606], [7.846, 0.888, 6.934], [7.286, 1.477, 9.865], [3.356, 10.256, 10.23], [4.77, 3.497, 5.424], [7.596, 5.144, 13.231], [10.242, 0.875, 10.319], [5.691, 9.911, 13.802], [8.081, 8.376, 6.919], [1.217, 0.791, 8.256], [8.252, 4.504, 11.902], [1.856, 8.238, 7.437], [6.349, 9.914, 15.319], [0.641, 10.38, 9.464], [8.982, 2.022, 6.638], [10.392, 9.069, 8.888], [6.376, 4.231, 13.772], [5.876, 7.401, 10.511], [6.988, 6.618, 12.783], [2.26, 1.358, 7.153], [3.602, 4.779, 7.422], [3.718, 9.927, 8.646], [9.406, 0.752, 11.728], [2.317, 4.683, 5.231], [7.726, 3.035, 9.781], [4.494, 2.307, 10.735], [7.567, 8.204, 8.478], [1.594, 2.268, 6.004], [10.159, 4.002, 5.393], [4.715, 6.122, 5.501], [6.066, 3.047, 6.307], [4.9, 5.312, 11.955], [5.674, 1.483, 9.998], [0.318, 7.854, 7.912], [0.245, 6.421, 8.686], [1.832, 9.725, 10.382], [8.157, 9.908, 6.378], [3.736, 4.157, 14.156], [4.162, 3.597, 8.365], [9.785, 2.035, 12.636], [5.557, 6.784, 11.977], [7.372, 3.883, 5.783], [3.384, 2.216, 7.966], [7.768, 0.681, 8.519], [3.17, 9.232, 7.27], [5.41, 7.195, 6.511], [4.137, 3.707, 9.954], [7.618, 5.723, 9.644], [4.396, 9.324, 13.001], [5.585, 6.609, 8.026], [2.811, 0.039, 6.377], [3.216, 1.342, 10.586], [9.612, 7.793, 6.791], [8.996, 4.578, 7.667], [4.389, 8.449, 6.579], [5.712, 3.369, 7.879], [4.608, 7.699, 12.892], [4.713, 9.841, 23.264], [2.772, 8.075, 19.968], [6.186, 9.842, 21.88], [3.623, -0.599, 19.55], [3.421, 8.099, 23.637], [8.706, 6.34, 21.685], [5.728, 0.625, 16.223], [7.578, 8.32, 19.929], [1.035, 0.76, 18.217], [8.709, 2.841, 21.686], [8.59, 7.724, 17.497], [4.713, 2.842, 23.267], [7.298, 4.594, 22.171], [7.246, 5.565, 16.996], [1.169, 4.535, 18.1], [6.181, 6.343, 21.877], [0.614, 1.091, 23.688], [0.614, 8.093, 23.69], [6.164, 1.108, 18.176], [9.987, 1.312, 19.431], [8.734, 2.888, 19.612], [7.468, 1.066, 20.032], [2.202, 4.579, 19.994], [3.46, 9.843, 21.679], [5.861, 8.091, 23.693], [2.636, -0.366, 17.833], [9.965, 2.841, 23.268], [7.96, -0.41, 15.134], [2.047, 4.596, 22.166], [2.237, 1.03, 20.009], [1.977, 2.706, 17.947], [2.562, 5.956, 17.834], [2.051, 1.094, 22.164], [0.929, 6.345, 21.875], [7.406, 4.476, 20.006], [7.301, 1.092, 22.173], [10.058, 4.293, 19.207], [10.371, 9.498, 18.441], [6.601, 8.035, 18.052], [9.013, 6.207, 16.126], [6.185, 2.843, 21.88], [10.541, 5.135, 16.59], [2.05, 8.094, 22.163], [0.934, 9.844, 21.874], [0.612, 4.593, 23.69], [5.859, 4.593, 23.693], [9.905, 7.917, 15.362], [3.568, 2.812, 19.478], [9.963, 6.342, 23.267], [8.711, 9.836, 21.687], [4.927, 2.899, 17.832], [5.353, 9.514, 18.624], [7.478, 2.749, 18.032], [8.791, -0.509, 19.61], [3.458, 2.844, 21.683], [9.968, 9.84, 23.266], [8.672, 4.594, 23.641], [8.674, 1.094, 23.642], [9.323, 9.455, 16.504], [3.418, 4.598, 23.636], [4.757, 1.193, 19.672], [5.331, 6.57, 18.57], [7.299, 8.092, 22.17], [3.454, 6.352, 21.681], [0.933, 2.844, 21.875], [3.422, 1.095, 23.636], [4.71, 6.344, 23.265], [5.862, 1.092, 23.693], [3.557, 6.212, 19.542], [7.785, -0.333, 17.844], [8.672, 8.092, 23.643], [6.244, 4.466, 18.381], [8.728, 5.389, 14.307], [10.254, 1.384, 14.545], [2.202, 8.373, 16.047], [4.448, 6.012, 15.662], [3.473, 1.765, 15.359], [3.102, 9.703, 13.851], [0.554, 4.099, 12.842], [1.163, 9.712, 13.139], [8.41, 8.36, 13.356], [10.658, 0.541, 16.39], [4.701, 4.474, 19.779], [9.2, 6.439, 19.438]]}, "run_times": ["melt and quench of 2 cells with the learned potential PET-MAD, 64 runs (156 atoms): 1,989 to 6,281 s each on 4 vCPUs (AMD EPYC, Intel Xeon).", "r²SCAN relaxation, 124 runs (156 atoms): 122 to 889 s each on 16 vCPUs (AMD EPYC, Intel Xeon).", "HSE06 single point, 4 runs (156 atoms): 450 to 810 s each on 16 vCPUs (AMD EPYC, Intel Xeon)."]}